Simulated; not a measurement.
{"formula": "Cu2HgI3Cl", "space_group": "Cm", "property": "orbital make-up of the electronic states", "method": {"name": "r²SCAN+rVV10, with Löwdin's projections of the states", "program": "our DFT code", "known_error": "In our tests on 61 crystals, our DFT code and VASP agreed within 0.05 eV on a centre and 1 point on a share nine times in ten, but another choice of orbitals often changes a share by 10 to 60% of itself, and typically moves a centre by 0.1 eV, or by 0.3 for an early metal's d and 0.7 for a metal's p."}, "notes": ["Our DFT code projects the states on free atoms' orbitals, made orthogonal by Löwdin's method, and our own script averages over energy, so counts and shares are approximate.", "A shell's centre is the mean energy of the middle 80% of its filled states, over all its element's atoms, and its marks are the means around their 10% and 90% points. Its count includes its share of the bonds, so a formally empty shell has one too.", "Energies are from the valence-band top, and states are counted down to −12 eV, or −17 for Hg 5d, I 5p and Cl 3p. A shell may have gaps between its marks, so its centre is a mean and needn't be a level. Weight in a distant band can pull a mark far out, and the centre too.", "The shares of the highest filled and the lowest empty state are means over any states that are degenerate with them. Those within 0.3 eV can differ, since a flatter band nearby can outweigh that state.", "These states are calculated without spin–orbit coupling, which would split Hg 5d and I 5p.", "The remaining notes are on the crystal's structure and ground state.", "r²SCAN binds monovalent Cu in halides too weakly against divalent Cu and the metal, by 0.3 to 0.5 eV for each Cu atom in our tests against measurement. So it makes the real CuCl, CuBr and CuI unstable, and halides with less Cu too stable.", "r²SCAN+rVV10 puts Cu's and Ag's filled d levels too high, so such a compound's gap is typically 1 to 2 eV too narrow, and can close."], "caution": "Some of these results are doubtful; see the notes after them.", "structure": {"cell": {"a": 8.296, "b": 8.268, "c": 6.204, "beta": 94.38}, "sites": [["Cu", "4b", 0, 0.2286, 0], ["Hg", "2a", 0.2786, 0, 0.4936], ["I", "2a", 0.525, 0, 0.2184], ["I", "4b", 0.2334, 0.271, 0.751], ["Cl", "2a", 1.0072, 0, 0.2104]], "relaxed_in": "r²SCAN+rVV10", "starting_structure": "a calculated one from the Open Quantum Materials Database"}, "values": {"filled_shells": {"Cu 3d": {"electrons_per_atom": 9.8, "centre_eV": -1.27, "lower_mark_eV": -3.1, "upper_mark_eV": -0.5}, "Hg 5d": {"electrons_per_atom": 10.0, "centre_eV": -7.28, "lower_mark_eV": -7.5, "upper_mark_eV": -6.2}, "I 5p": {"electrons_per_atom": 5.4, "centre_eV": -3.21, "lower_mark_eV": -5.3, "upper_mark_eV": -0.8}, "Cl 3p": {"electrons_per_atom": 5.6, "centre_eV": -4.16, "lower_mark_eV": -5.6, "upper_mark_eV": -1.7}}, "shares_within_0.3_eV_of_the_valence_band_top_percent": {"Cu 3d": 60, "I 5p": 32, "Cl 3p": 6, "the rest": 2}, "shares_within_0.3_eV_of_the_conduction_band_bottom_percent": {"I 5p": 32, "Cu 3d": 8, "Cl 3p": 3, "the rest": 56}, "shares_of_the_highest_filled_state_percent": {"Cu 3d": 56, "I 5p": 32, "Cl 3p": 10, "Hg 5d": 1, "the rest": 1}, "shares_of_the_lowest_empty_state_percent": {"I 5p": 26, "Cu 3d": 11, "Cl 3p": 3, "the rest": 60}}, "ground_state": {"method": "r²SCAN+rVV10", "program": "our DFT code", "energy_above_hull_meV_per_atom": 33, "magnetic_order": "none"}, "notes_on_the_results": {"notes": ["The rest of the states lies in shells that aren't named, such as most elements' outer s, or in no orbital, as between the atoms. At the conduction-band bottom it is so large that the named shells are a poor description. Most metals' empty p shells aren't projected on, so their neighbours' counts and shares take in part of that weight."]}, "run_times": {"this_property": ["Our DFT code, r²SCAN+rVV10 single point with density of states (7 atoms, 5×5×5 k-mesh, 900-point k-mesh for the density of states): 24 s on 16 vCPUs (AMD EPYC)."]}}